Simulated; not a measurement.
{"material": "PtTe on O-terminated diamond(001)", "family": "contacts to diamond", "design": {"semiconductor": "diamond", "face": "(001)", "contact": "PtTe", "termination": "O"}, "name": "PtTe on O-terminated diamond(001)", "semiconductor": "diamond", "semiconductor_face": "(001)", "contact": "PtTe", "contact_structure": "relaxed from COD 8104022", "contact_space_group": "R-3m", "spin": "none, so any magnetic order is left out", "terminating_element": "O", "segregated_element": null, "method": "Periodic cells of alternating semiconductor and contact, each with two interfaces and its own orientation of the contact, which takes the strain. The learned potential PET-MAD chose each cell's endings and arrangement. Our DFT code then relaxed all but the semiconductor's middle in r²SCAN (PAW, 480 eV). A barrier joins r²SCAN's Fermi level to the bulk's HSE06 band edges through the electrostatic potential in that middle, with spin–orbit coupling in the valence edge. It and the interface energy are means of the cell's two interfaces. The interface energy is against the bulk semiconductor and the strained contact, whose strain energy is the learned potential's, at the chemical potentials given, which are in the middle of any range that is left free, and against the pure element for any added atoms. That with no reservoir has each cell at the potentials that favour it least, of those that the two crystals allow. A relaxation has settled once its forces are under 0.12 eV/Å and the next step promises under 0.03 eV, or once they are under 0.35 eV/Å and two steps have gained under 0.03 eV.", "check_against_measurements": {"summary": "This method failed its comparison with measurements on such contacts. Against published hole barriers of 38 contacts on bare or terminated diamond, it was 0.62 eV off (root mean square), and 0.31 eV too high on average. The difference between two contacts or terminations was 0.66 eV off, which ties with the 0.67 eV of predicting none. Compounds and interface energies are unchecked. That comparison came before terminated faces were made to keep their order, and a rerun of most of those cases was no better. The calculated gap is 5.30 eV, against a measured 5.47 (as quoted by Baumann and Nemanich, Journal of Applied Physics 83, 2072, 1998). So these values are this method's, and aren't known to be a real contact's.", "properties": {}}, "notes": ["the interface energy includes the added atoms' binding, against their own gas or crystal, so it can be negative", "every interface is clean and at 0 K; the search lets the outer 3 to 4 Å of each crystal mix, which for a reactive metal can take up most or all of the contact, as that may be only 11 Å thick", "the search is short and can miss the lowest arrangement, and the barriers have no image lowering or band bending", "the k-mesh is shifted to leave out the zone's centre, so states at a band's very edge aren't sampled; a negative barrier means that the Fermi level lies in the band, and its size is rough", "VASP supplied the band edges' small steps from the k-mesh to the true extrema, and the spin–orbit shift", "each face has one terminating atom for each of its outer atoms, and the search favoured arrangements that keep that layer on it under the contact"], "electron_barrier_eV": 2.58, "hole_barrier_eV": 2.72, "hse06_band_gap_eV": 5.3, "interface_energy_J_per_m2": -0.93, "interface_energy_with_no_reservoir_J_per_m2": -0.72, "values_are": "means over the cells", "cells_without_a_result": 0, "barrier_standard_error_eV": 0.37, "barrier_standard_error_is": "from the 0.52 eV by which such a contact's cells usually scatter", "chemical_potentials_against_the_elements_eV": {"C": 0.0, "Pt": -0.38, "Te": -0.38}, "cells": [{"contact_face": "(10-11)", "contact_strains_percent": [4.4, -1.8], "area_angstrom2": 57.1, "formula": "C180O18Pt16Te20", "electron_barrier_eV": 2.83, "hole_barrier_eV": 2.46, "interface_energy_J_per_m2": -0.97, "k_mesh": [4, 4, 1], "largest_force_eV_per_angstrom": 0.119, "relaxation_settled": true, "thickest_mixed_layer_angstrom": 0.0, "contact_atoms": 36, "contact_atoms_over_3.6_angstrom_from_the_semiconductors": 36, "structure_from_the_learned_potential": {"lattice_angstrom": [[-7.553, 0.0, 0.0], [-2.518, -7.553, 0.0], [-2.554, -2.484, 38.82]], "species": ["Pt", "Pt", "Pt", "Pt", "Te", "Te", "Te", "Te", "O", "O", "O", "O", "O", "O", "O", "O", "O", "C", "C", "C", "C", "C", "C", "C", "C", "C", "C", "C", "C", "C", "C", "C", "C", "C", "C", "C", "C", "C", "C", "C", "C", "C", "C", "C", "C", "C", "C", "C", "C", "C", "C", "C", "C", "C", "C", "C", "C", "C", "C", "C", "C", "C", "C", "C", "C", "C", "C", "C", "C", "C", "C", "C", "C", "C", "C", "C", "C", "C", "C", "C", "C", "C", "C", "C", "C", "C", "C", "C", "C", "C", "C", "C", "C", "C", "C", "C", "C", "C", "C", "C", "C", "C", "C", "C", "C", "C", "C", "C", "C", "C", "C", "C", "C", "C", "C", "C", "C", "C", "C", "C", "C", "C", "C", "C", "C", "C", "C", "C", "C", "C", "C", "C", "C", "C", "C", "C", "C", "C", "C", "C", "C", "C", "C", "C", "C", "C", "C", "C", "C", "C", "C", "C", "C", "C", "C", "C", "C", "C", "C", "C", "C", "C", "C", "C", "C", "C", "C", "C", "C", "C", "C", "C", "C", "C", "C", "C", "C", "C", "C", "C", "C", "C", "C", "C", "C", "C", "C", "C", "C", "C", "C", "C", "C", "C", "C", "C", "C", "O", "O", "O", "O", "O", "O", "O", "O", "O", "Te", "Te", "Te", "Te", "Pt", "Pt", "Pt", "Pt", "Te", "Te", "Te", "Te", "Pt", "Pt", "Pt", "Pt", "Te", "Te", "Te", "Te", "Pt", "Pt", "Pt", "Pt", "Te", "Te", "Te", "Te"], "cartesian_positions_angstrom": [[-3.003, -0.079, -13.44], [-4.26, -3.856, -13.44], [-3.262, -6.283, -12.455], [-1.999, -2.506, -12.451], [-8.612, -4.919, -11.736], [-7.351, -1.134, -11.716], [-2.43, -0.274, -10.927], [-3.685, -4.039, -10.927], [-5.079, -2.526, -8.294], [-7.566, -2.522, -8.288], [-2.543, -2.514, -8.279], [-3.776, -4.983, -7.916], [-1.256, -0.041, -7.922], [-6.293, -0.04, -7.923], [-3.77, -0.039, -7.913], [-6.287, -4.981, -7.924], [-8.811, -4.987, -7.917], [-7.55, -0.008, -7.1], [-7.551, -5.022, -7.101], [-2.514, -0.009, -7.096], [-5.043, -0.011, -7.102], [-2.514, -5.025, -7.096], [-5.039, -5.024, -7.099], [-5.056, -2.522, -7.098], [-7.544, -2.517, -7.094], [-2.524, -2.518, -7.082], [-7.554, -6.296, -6.243], [-2.516, -6.292, -6.238], [-5.04, -6.291, -6.241], [-7.551, -1.25, -6.227], [-2.52, -1.25, -6.223], [-7.548, -3.783, -6.231], [-5.038, -3.785, -6.228], [-2.514, -3.786, -6.225], [-5.036, -1.256, -6.229], [-6.296, -6.293, -5.346], [-3.778, -6.294, -5.348], [-8.813, -6.297, -5.347], [-6.296, -1.261, -5.334], [-1.257, -1.258, -5.335], [-3.777, -3.775, -5.333], [-6.296, -3.773, -5.331], [-3.78, -1.261, -5.331], [-1.252, -3.773, -5.336], [-6.294, -5.039, -4.45], [-8.812, -5.037, -4.454], [-3.774, -7.549, -4.449], [-6.296, -2.515, -4.447], [-3.776, -5.038, -4.452], [-6.294, -7.552, -4.45], [-3.778, -2.517, -4.447], [-6.295, -0.0, -4.446], [-1.258, -2.514, -4.449], [-2.518, -5.036, -3.561], [-2.518, -2.518, -3.561], [-7.553, -5.036, -3.561], [-7.553, -2.518, -3.561], [-7.553, 0.0, -3.561], [-5.036, -5.036, -3.561], [-5.036, -2.518, -3.561], [-5.036, 0.0, -3.561], [-2.518, 0.0, -3.561], [-2.518, -3.777, -2.67], [-2.518, -1.259, -2.67], [-7.553, -3.777, -2.67], [-7.553, -1.259, -2.67], [-2.518, -6.294, -2.67], [-5.036, -3.777, -2.67], [-5.036, -1.259, -2.67], [-7.553, -6.294, -2.67], [-5.036, -6.294, -2.67], [-8.812, -6.294, -1.78], [-1.259, -3.777, -1.78], [-6.294, -6.294, -1.78], [-6.294, -3.777, -1.78], [-6.294, -1.259, -1.78], [-3.777, -6.294, -1.78], [-3.777, -3.777, -1.78], [-3.777, -1.259, -1.78], [-1.259, -1.259, -1.78], [-8.812, -5.036, -0.89], [-1.259, -2.518, -0.89], [-6.294, -5.036, -0.89], [-6.294, -2.518, -0.89], [-6.294, 0.0, -0.89], [-3.777, -5.036, -0.89], [-3.777, -2.518, -0.89], [-3.777, 0.0, -0.89], [-1.259, 0.0, -0.89], [-7.553, -7.553, 0.0], [-7.553, -5.036, 0.0], [-5.036, -7.553, 0.0], [-5.036, -5.036, 0.0], [-5.036, -2.518, 0.0], [-2.518, -7.553, 0.0], [-2.518, -5.036, 0.0], [-2.518, -2.518, 0.0], [-7.553, -2.518, 0.0], [-7.553, -6.294, 0.89], [-7.553, -3.777, 0.89], [-5.036, -6.294, 0.89], [-5.036, -3.777, 0.89], [-5.036, -1.259, 0.89], [-2.518, -6.294, 0.89], [-2.518, -3.777, 0.89], [-2.518, -1.259, 0.89], [-7.553, -1.259, 0.89], [-3.777, -1.259, 1.78], [-6.294, -6.294, 1.78], [-1.259, -1.259, 1.78], [-3.777, -6.294, 1.78], [-3.777, -3.777, 1.78], [-6.294, -1.259, 1.78], [-8.812, -6.294, 1.78], [-8.812, -3.777, 1.78], [-6.294, -3.777, 1.78], [-6.294, -7.553, 2.67], [-6.294, -5.036, 2.67], [-3.777, -7.553, 2.67], [-3.777, -5.036, 2.67], [-3.777, -2.518, 2.67], [-8.812, -7.553, 2.67], [-8.812, -5.036, 2.67], [-1.259, -2.518, 2.67], [-6.294, -2.518, 2.67], [-2.518, -2.518, 3.561], [-2.518, 0.0, 3.561], [-7.553, -2.518, 3.561], [-2.518, -7.553, 3.561], [-2.518, -5.036, 3.561], [-5.036, -2.518, 3.561], [-7.553, -7.553, 3.561], [-7.553, -5.036, 3.561], [-5.036, -5.036, 3.561], [-2.518, -1.258, 4.45], [-5.038, -3.776, 4.45], [-7.554, -1.259, 4.45], [-5.038, -6.295, 4.449], [-2.518, -3.779, 4.45], [-7.551, -6.293, 4.449], [-7.555, -3.775, 4.45], [-2.517, -6.294, 4.449], [-5.034, -1.26, 4.453], [-3.773, -1.258, 5.34], [-3.78, -3.777, 5.335], [-1.26, -3.775, 5.338], [-1.259, -1.258, 5.339], [-3.78, -6.293, 5.335], [-6.293, -6.293, 5.339], [-8.81, -6.291, 5.338], [-6.296, -3.777, 5.337], [-6.295, -1.262, 5.341], [-3.774, -2.519, 6.227], [-8.812, -5.032, 6.228], [-3.78, 0.003, 6.225], [-1.263, -2.518, 6.231], [-3.782, -7.551, 6.225], [-6.296, -5.033, 6.226], [-3.778, -5.035, 6.224], [-6.297, -2.521, 6.23], [-8.813, -7.552, 6.226], [-2.522, 0.001, 7.114], [-2.519, -2.516, 7.121], [-7.554, -5.031, 7.116], [-0.004, -0.0, 7.108], [-5.034, -2.522, 7.117], [-5.038, -5.032, 7.112], [-5.034, -0.001, 7.114], [-7.556, -2.52, 7.116], [-2.521, -5.034, 7.111], [-7.552, -6.294, 7.999], [-5.038, -6.294, 7.998], [-2.521, -1.255, 8.0], [-2.524, -6.298, 7.998], [-7.558, -1.255, 7.995], [-5.036, -1.253, 8.002], [-7.554, -3.775, 8.01], [-5.034, -3.778, 8.015], [-2.52, -3.781, 8.009], [-8.812, -6.283, 8.891], [-1.262, -1.265, 8.891], [-3.781, -6.284, 8.892], [-6.293, -6.287, 8.893], [-3.775, -1.267, 8.896], [-6.296, -1.269, 8.89], [-6.298, -3.776, 8.907], [-1.26, -3.773, 8.906], [-3.776, -3.778, 8.911], [-3.793, -7.55, 9.752], [-6.292, -5.044, 9.762], [-8.821, -5.042, 9.759], [-1.259, -2.506, 9.763], [-6.297, -7.552, 9.757], [-3.778, -2.51, 9.769], [-6.29, -2.508, 9.761], [-8.83, -7.553, 9.751], [-3.783, -5.046, 9.768], [-2.518, -5.083, 10.579], [-5.042, -2.469, 10.595], [-7.556, -5.079, 10.572], [-2.517, -2.468, 10.577], [-5.043, -5.08, 10.596], [-7.549, -2.473, 10.575], [-6.338, -7.552, 10.956], [-3.828, -7.539, 10.945], [-8.851, -7.554, 10.948], [-7.712, -5.989, 13.613], [-6.448, -2.2, 13.619], [-1.524, -1.335, 14.446], [-2.783, -5.106, 14.455], [-9.389, -7.517, 15.151], [-8.126, -3.742, 15.152], [-7.123, -6.176, 16.132], [-5.864, -2.398, 16.135], [-3.864, -0.965, 16.969], [-5.126, -4.741, 16.972], [-2.507, -7.322, 17.755], [-1.247, -3.543, 17.754], [-8.062, -5.884, 18.668], [-6.802, -2.107, 18.669], [-5.838, -4.521, 19.515], [-4.578, -0.744, 19.513], [-3.826, -3.088, 20.378], [-5.083, -6.864, 20.378], [-7.579, -1.88, 21.144], [-8.839, -5.657, 21.143], [-5.571, -0.447, 22.008], [-6.832, -4.224, 22.01], [-5.867, -6.64, 22.851], [-4.61, -2.862, 22.852], [-3.871, -5.198, 23.777], [-2.612, -1.424, 23.78], [-7.552, -3.998, 24.544], [-6.29, -0.221, 24.541]]}, "structure_relaxed_in_r2scan": {"lattice_angstrom": [[-7.553, 0.0, 0.0], [-2.518, -7.553, 0.0], [-2.537, -2.532, 38.936]], "species": ["Pt", "Pt", "Pt", "Pt", "Te", "Te", "Te", "Te", "O", "O", "O", "O", "O", "O", "O", "O", "O", "C", "C", "C", "C", "C", "C", "C", "C", "C", "C", "C", "C", "C", "C", "C", "C", "C", "C", "C", "C", "C", "C", "C", "C", "C", "C", "C", "C", "C", "C", "C", "C", "C", "C", "C", "C", "C", "C", "C", "C", "C", "C", "C", "C", "C", "C", "C", "C", "C", "C", "C", "C", "C", "C", "C", "C", "C", "C", "C", "C", "C", "C", "C", "C", "C", "C", "C", "C", "C", "C", "C", "C", "C", "C", "C", "C", "C", "C", "C", "C", "C", "C", "C", "C", "C", "C", "C", "C", "C", "C", "C", "C", "C", "C", "C", "C", "C", "C", "C", "C", "C", "C", "C", "C", "C", "C", "C", "C", "C", "C", "C", "C", "C", "C", "C", "C", "C", "C", "C", "C", "C", "C", "C", "C", "C", "C", "C", "C", "C", "C", "C", "C", "C", "C", "C", "C", "C", "C", "C", "C", "C", "C", "C", "C", "C", "C", "C", "C", "C", "C", "C", "C", "C", "C", "C", "C", "C", "C", "C", "C", "C", "C", "C", "C", "C", "C", "C", "C", "C", "C", "C", "C", "C", "C", "C", "C", "C", "C", "C", "C", "O", "O", "O", "O", "O", "O", "O", "O", "O", "Te", "Te", "Te", "Te", "Pt", "Pt", "Pt", "Pt", "Te", "Te", "Te", "Te", "Pt", "Pt", "Pt", "Pt", "Te", "Te", "Te", "Te", "Pt", "Pt", "Pt", "Pt", "Te", "Te", "Te", "Te"], "cartesian_positions_angstrom": [[-3.027, -0.037, -13.52], [-4.286, -3.815, -13.526], [-3.282, -6.261, -12.572], [-2.019, -2.482, -12.569], [-8.64, -4.892, -11.858], [-7.363, -1.118, -11.905], [-2.42, -0.254, -11.015], [-3.689, -4.006, -11.019], [-5.028, -2.516, -8.31], [-7.545, -2.518, -8.31], [-2.49, -2.517, -8.307], [-3.776, -4.997, -7.915], [-1.256, -0.042, -7.911], [-6.295, -0.044, -7.919], [-3.777, -0.041, -7.911], [-6.291, -4.995, -7.916], [-8.815, -4.993, -7.914], [-7.548, -0.01, -7.101], [-7.555, -5.025, -7.105], [-2.517, -0.01, -7.1], [-5.043, -0.01, -7.103], [-2.515, -5.026, -7.1], [-5.037, -5.027, -7.101], [-5.032, -2.518, -7.11], [-7.549, -2.518, -7.112], [-2.517, -2.517, -7.106], [-7.553, -6.294, -6.245], [-2.517, -6.295, -6.243], [-5.037, -6.295, -6.242], [-7.553, -1.256, -6.235], [-2.52, -1.255, -6.233], [-7.552, -3.781, -6.235], [-5.037, -3.781, -6.234], [-2.518, -3.78, -6.234], [-5.036, -1.255, -6.235], [-6.295, -6.294, -5.344], [-3.777, -6.294, -5.346], [-8.811, -6.295, -5.345], [-6.294, -1.259, -5.338], [-1.258, -1.259, -5.338], [-3.777, -3.778, -5.338], [-6.294, -3.776, -5.338], [-3.778, -1.259, -5.337], [-1.258, -3.777, -5.337], [-6.294, -5.035, -4.45], [-8.812, -5.036, -4.45], [-3.777, -7.553, -4.451], [-6.294, -2.518, -4.451], [-3.777, -5.036, -4.45], [-6.295, -7.553, -4.45], [-3.777, -2.518, -4.451], [-6.294, 0.0, -4.451], [-1.259, -2.518, -4.45], [-2.518, -5.036, -3.561], [-2.518, -2.518, -3.561], [-7.553, -5.036, -3.561], [-7.553, -2.518, -3.561], [-7.553, 0.0, -3.561], [-5.036, -5.036, -3.561], [-5.036, -2.518, -3.561], [-5.036, 0.0, -3.561], [-2.518, 0.0, -3.561], [-2.518, -3.777, -2.67], [-2.518, -1.259, -2.67], [-7.553, -3.777, -2.67], [-7.553, -1.259, -2.67], [-2.518, -6.294, -2.67], [-5.036, -3.777, -2.67], [-5.036, -1.259, -2.67], [-7.553, -6.294, -2.67], [-5.036, -6.294, -2.67], [-8.812, -6.294, -1.78], [-1.259, -3.777, -1.78], [-6.294, -6.294, -1.78], [-6.294, -3.777, -1.78], [-6.294, -1.259, -1.78], [-3.777, -6.294, -1.78], [-3.777, -3.777, -1.78], [-3.777, -1.259, -1.78], [-1.259, -1.259, -1.78], [-8.812, -5.036, -0.89], [-1.259, -2.518, -0.89], [-6.294, -5.036, -0.89], [-6.294, -2.518, -0.89], [-6.294, 0.0, -0.89], [-3.777, -5.036, -0.89], [-3.777, -2.518, -0.89], [-3.777, 0.0, -0.89], [-1.259, 0.0, -0.89], [-7.553, -7.553, 0.0], [-7.553, -5.036, 0.0], [-5.036, -7.553, 0.0], [-5.036, -5.036, 0.0], [-5.036, -2.518, 0.0], [-2.518, -7.553, 0.0], [-2.518, -5.036, 0.0], [-2.518, -2.518, 0.0], [-7.553, -2.518, 0.0], [-7.553, -6.294, 0.89], [-7.553, -3.777, 0.89], [-5.036, -6.294, 0.89], [-5.036, -3.777, 0.89], [-5.036, -1.259, 0.89], [-2.518, -6.294, 0.89], [-2.518, -3.777, 0.89], [-2.518, -1.259, 0.89], [-7.553, -1.259, 0.89], [-3.777, -1.259, 1.78], [-6.294, -6.294, 1.78], [-1.259, -1.259, 1.78], [-3.777, -6.294, 1.78], [-3.777, -3.777, 1.78], [-6.294, -1.259, 1.78], [-8.812, -6.294, 1.78], [-8.812, -3.777, 1.78], [-6.294, -3.777, 1.78], [-6.294, -7.553, 2.67], [-6.294, -5.036, 2.67], [-3.777, -7.553, 2.67], [-3.777, -5.036, 2.67], [-3.777, -2.518, 2.67], [-8.812, -7.553, 2.67], [-8.812, -5.036, 2.67], [-1.259, -2.518, 2.67], [-6.294, -2.518, 2.67], [-2.518, -2.518, 3.561], [-2.518, 0.0, 3.561], [-7.553, -2.518, 3.561], [-2.518, -7.553, 3.561], [-2.518, -5.036, 3.561], [-5.036, -2.518, 3.561], [-7.553, -7.553, 3.561], [-7.553, -5.036, 3.561], [-5.036, -5.036, 3.561], [-2.518, -1.259, 4.45], [-5.035, -3.777, 4.449], [-7.553, -1.259, 4.451], [-5.035, -6.294, 4.45], [-2.518, -3.776, 4.449], [-7.553, -6.294, 4.451], [-7.553, -3.777, 4.449], [-2.518, -6.294, 4.45], [-5.035, -1.259, 4.45], [-3.777, -1.259, 5.341], [-3.776, -3.777, 5.34], [-1.259, -3.776, 5.34], [-1.259, -1.259, 5.341], [-3.777, -6.294, 5.341], [-6.295, -6.294, 5.341], [-8.812, -6.294, 5.341], [-6.295, -3.776, 5.339], [-6.294, -1.259, 5.341], [-3.777, -2.52, 6.23], [-8.812, -5.033, 6.23], [-3.777, 0.0, 6.23], [-1.259, -2.519, 6.23], [-3.778, -7.553, 6.23], [-6.294, -5.033, 6.23], [-3.777, -5.033, 6.23], [-6.294, -2.52, 6.23], [-8.811, -7.553, 6.23], [-2.518, 0.001, 7.12], [-2.519, -2.519, 7.12], [-7.554, -5.034, 7.12], [-0.0, 0.0, 7.119], [-5.036, -2.519, 7.12], [-5.036, -5.034, 7.12], [-5.036, 0.001, 7.122], [-7.553, -2.518, 7.12], [-2.518, -5.034, 7.121], [-7.555, -6.292, 8.007], [-5.035, -6.293, 8.007], [-2.517, -1.258, 8.007], [-2.519, -6.294, 8.006], [-7.554, -1.258, 8.007], [-5.036, -1.26, 8.006], [-7.555, -3.777, 8.016], [-5.035, -3.776, 8.015], [-2.518, -3.776, 8.015], [-8.815, -6.291, 8.903], [-1.26, -1.261, 8.904], [-3.778, -6.29, 8.905], [-6.295, -6.289, 8.903], [-3.778, -1.263, 8.903], [-6.295, -1.262, 8.902], [-6.294, -3.775, 8.912], [-1.262, -3.775, 8.913], [-3.776, -3.777, 8.915], [-3.772, -7.553, 9.784], [-6.292, -5.044, 9.769], [-8.815, -5.045, 9.769], [-1.266, -2.506, 9.771], [-6.294, -7.552, 9.778], [-3.773, -2.507, 9.772], [-6.294, -2.507, 9.77], [-8.812, -7.554, 9.775], [-3.78, -5.045, 9.775], [-2.516, -5.078, 10.58], [-5.035, -2.476, 10.584], [-7.551, -5.072, 10.582], [-2.519, -2.474, 10.586], [-5.039, -5.076, 10.588], [-7.555, -2.475, 10.579], [-6.273, -7.554, 10.978], [-3.752, -7.553, 10.981], [-8.818, -7.555, 10.976], [-7.709, -5.996, 13.662], [-6.459, -2.196, 13.657], [-1.514, -1.335, 14.55], [-2.756, -5.111, 14.513], [-9.376, -7.522, 15.212], [-8.111, -3.744, 15.218], [-7.108, -6.189, 16.167], [-5.849, -2.413, 16.16], [-3.862, -0.98, 17.011], [-5.121, -4.753, 17.009], [-2.475, -7.337, 17.81], [-1.216, -3.562, 17.812], [-8.052, -5.895, 18.711], [-6.794, -2.117, 18.708], [-5.82, -4.543, 19.537], [-4.562, -0.769, 19.54], [-3.831, -3.108, 20.402], [-5.09, -6.884, 20.399], [-7.584, -1.872, 21.168], [-8.843, -5.65, 21.17], [-5.595, -0.438, 22.032], [-6.853, -4.212, 22.028], [-5.882, -6.639, 22.86], [-4.622, -2.863, 22.864], [-3.908, -5.196, 23.765], [-2.649, -1.417, 23.766], [-7.549, -4.003, 24.558], [-6.291, -0.229, 24.561]]}}, {"contact_face": "(01-12)", "contact_strains_percent": [3.9, -5.0], "area_angstrom2": 57.1, "formula": "C198O18Pt12Te16", "electron_barrier_eV": 2.32, "hole_barrier_eV": 2.97, "interface_energy_J_per_m2": -0.89, "rough_electron_barriers_at_the_semiconductors_upper_and_lower_faces_from_the_field_in_its_middle_eV": [2.69, 1.96], "k_mesh": [4, 4, 1], "largest_force_eV_per_angstrom": 0.254, "relaxation_settled": true, "thickest_mixed_layer_angstrom": 0.0, "contact_atoms": 28, "contact_atoms_over_3.6_angstrom_from_the_semiconductors": 28, "structure_from_the_learned_potential": {"lattice_angstrom": [[7.553, 0.0, 0.0], [0.0, 7.553, 0.0], [0.643, 2.494, 37.144]], "species": ["Pt", "Pt", "Te", "Te", "Te", "Te", "O", "O", "O", "O", "O", "O", "O", "O", "O", "C", "C", "C", "C", "C", "C", "C", "C", "C", "C", "C", "C", "C", "C", "C", "C", "C", "C", "C", "C", "C", "C", "C", "C", "C", "C", "C", "C", "C", "C", "C", "C", "C", "C", "C", "C", "C", "C", "C", "C", "C", "C", "C", "C", "C", "C", "C", "C", "C", "C", "C", "C", "C", "C", "C", "C", "C", "C", "C", "C", "C", "C", "C", "C", "C", "C", "C", "C", "C", "C", "C", "C", "C", "C", "C", "C", "C", "C", "C", "C", "C", "C", "C", "C", "C", "C", "C", "C", "C", "C", "C", "C", "C", "C", "C", "C", "C", "C", "C", "C", "C", "C", "C", "C", "C", "C", "C", "C", "C", "C", "C", "C", "C", "C", "C", "C", "C", "C", "C", "C", "C", "C", "C", "C", "C", "C", "C", "C", "C", "C", "C", "C", "C", "C", "C", "C", "C", "C", "C", "C", "C", "C", "C", "C", "C", "C", "C", "C", "C", "C", "C", "C", "C", "C", "C", "C", "C", "C", "C", "C", "C", "C", "C", "C", "C", "C", "C", "C", "C", "C", "C", "C", "C", "C", "C", "C", "C", "C", "C", "C", "C", "C", "C", "C", "C", "C", "C", "C", "C", "C", "C", "C", "C", "C", "C", "C", "C", "C", "O", "O", "O", "O", "O", "O", "O", "O", "O", "Te", "Te", "Te", "Te", "Pt", "Pt", "Pt", "Pt", "Te", "Te", "Te", "Te", "Pt", "Pt", "Pt", "Pt", "Te", "Te", "Te", "Te", "Pt", "Pt"], "cartesian_positions_angstrom": [[5.074, 3.17, -13.795], [5.074, 6.95, -13.796], [6.874, 1.281, -13.07], [6.866, 5.059, -13.062], [3.388, 1.282, -12.985], [3.406, 5.059, -12.956], [7.563, 6.306, -9.697], [2.521, 3.777, -9.688], [2.522, 1.276, -9.683], [2.524, 6.294, -9.691], [0.002, 1.266, -9.688], [0.002, 3.784, -9.7], [5.042, 3.78, -9.691], [5.042, 6.305, -9.688], [5.043, 1.265, -9.697], [3.78, 3.779, -8.877], [6.3, 6.298, -8.877], [6.297, 3.78, -8.877], [1.262, 6.298, -8.874], [3.78, 6.292, -8.875], [1.255, 3.781, -8.878], [3.782, 1.262, -8.876], [1.258, 1.26, -8.87], [6.292, 1.261, -8.874], [1.257, 2.522, -8.007], [1.26, 7.553, -8.002], [6.298, 2.518, -8.008], [3.779, 5.037, -8.006], [3.779, 2.52, -8.006], [6.293, 0.003, -8.002], [6.296, 5.038, -8.007], [3.78, 7.553, -8.004], [1.259, 5.039, -8.007], [7.554, 7.553, -7.118], [2.518, 5.039, -7.117], [5.039, 7.554, -7.113], [2.516, 2.521, -7.117], [2.516, 7.555, -7.117], [5.039, 2.52, -7.117], [0.001, 2.523, -7.116], [5.036, 5.038, -7.116], [7.554, 5.035, -7.115], [7.554, 1.262, -6.23], [2.519, 1.26, -6.23], [2.523, 3.78, -6.228], [5.041, 1.26, -6.228], [5.039, 6.296, -6.226], [2.519, 6.297, -6.228], [-0.0, 6.295, -6.226], [5.037, 3.778, -6.23], [7.554, 3.778, -6.226], [1.262, 1.259, -5.336], [6.295, 6.295, -5.337], [6.297, 1.257, -5.336], [1.26, 3.779, -5.34], [3.779, 6.294, -5.341], [1.26, 6.295, -5.337], [3.782, 3.777, -5.339], [3.778, 1.259, -5.34], [6.295, 3.78, -5.339], [6.296, 7.553, -4.447], [6.294, 2.518, -4.452], [3.778, 5.036, -4.449], [3.777, 2.519, -4.448], [1.259, -0.0, -4.446], [1.26, 2.52, -4.448], [1.258, 5.037, -4.447], [6.293, 5.037, -4.449], [3.776, 7.551, -4.448], [0.0, 0.0, -3.561], [0.0, 2.518, -3.561], [0.0, 5.036, -3.561], [2.518, 0.0, -3.561], [2.518, 2.518, -3.561], [2.518, 5.036, -3.561], [5.036, 0.0, -3.561], [5.036, 2.518, -3.561], [5.036, 5.036, -3.561], [0.0, 1.259, -2.67], [0.0, 3.777, -2.67], [0.0, 6.294, -2.67], [2.518, 1.259, -2.67], [2.518, 3.777, -2.67], [2.518, 6.294, -2.67], [5.036, 1.259, -2.67], [5.036, 3.777, -2.67], [5.036, 6.294, -2.67], [1.259, 6.294, -1.78], [1.259, 1.259, -1.78], [1.259, 3.777, -1.78], [3.777, 6.294, -1.78], [3.777, 1.259, -1.78], [3.777, 3.777, -1.78], [6.294, 6.294, -1.78], [6.294, 1.259, -1.78], [6.294, 3.777, -1.78], [1.259, 7.553, -0.89], [1.259, 2.518, -0.89], [1.259, 5.036, -0.89], [3.777, 7.553, -0.89], [3.777, 2.518, -0.89], [3.777, 5.036, -0.89], [6.294, 7.553, -0.89], [6.294, 2.518, -0.89], [6.294, 5.036, -0.89], [2.518, 5.036, 0.0], [2.518, 0.0, 0.0], [2.518, 2.518, 0.0], [5.036, 5.036, 0.0], [5.036, 0.0, 0.0], [5.036, 2.518, 0.0], [7.553, 5.036, 0.0], [7.553, 0.0, 0.0], [7.553, 2.518, 0.0], [2.518, 6.294, 0.89], [2.518, 1.259, 0.89], [2.518, 3.777, 0.89], [5.036, 6.294, 0.89], [5.036, 1.259, 0.89], [5.036, 3.777, 0.89], [7.553, 6.294, 0.89], [7.553, 1.259, 0.89], [7.553, 3.777, 0.89], [3.777, 3.777, 1.78], [3.777, 6.294, 1.78], [3.777, 1.259, 1.78], [6.294, 3.777, 1.78], [6.294, 6.294, 1.78], [6.294, 1.259, 1.78], [1.259, 3.777, 1.78], [1.259, 6.294, 1.78], [1.259, 1.259, 1.78], [3.777, 5.036, 2.67], [3.777, 7.553, 2.67], [3.777, 2.518, 2.67], [6.294, 5.036, 2.67], [6.294, 7.553, 2.67], [6.294, 2.518, 2.67], [1.259, 5.036, 2.67], [1.259, 7.553, 2.67], [1.259, 2.518, 2.67], [5.036, 2.518, 3.561], [5.036, 5.036, 3.561], [5.036, 0.0, 3.561], [7.553, 2.518, 3.561], [7.553, 5.036, 3.561], [7.553, 0.0, 3.561], [2.518, 2.518, 3.561], [2.518, 5.036, 3.561], [2.518, 0.0, 3.561], [-0.002, 1.26, 4.451], [5.03, 3.776, 4.445], [5.032, 1.261, 4.448], [2.515, 3.776, 4.451], [7.55, 6.292, 4.449], [-0.001, 3.777, 4.45], [2.513, 1.258, 4.449], [5.031, 6.293, 4.448], [2.516, 6.295, 4.448], [3.773, 1.261, 5.336], [1.256, 3.78, 5.338], [6.289, 3.782, 5.332], [6.291, 1.26, 5.337], [3.774, 6.298, 5.334], [6.29, 6.296, 5.334], [3.776, 3.78, 5.337], [1.257, 6.291, 5.335], [1.256, 1.259, 5.34], [1.254, 5.034, 6.226], [6.29, 7.553, 6.223], [3.772, 5.04, 6.224], [6.291, 5.038, 6.226], [3.77, 7.554, 6.225], [1.256, 7.55, 6.224], [6.29, 2.524, 6.223], [1.256, 2.522, 6.224], [3.772, 2.522, 6.227], [7.551, 5.034, 7.114], [5.032, 7.553, 7.11], [2.512, 5.038, 7.112], [2.513, 0.002, 7.111], [7.548, 7.553, 7.11], [5.03, 5.038, 7.115], [5.031, 2.525, 7.114], [7.552, 2.525, 7.114], [2.512, 2.522, 7.115], [2.514, 6.3, 7.998], [5.03, 1.259, 7.996], [7.544, 6.298, 7.998], [5.029, 6.299, 8.002], [2.513, 1.258, 7.998], [7.548, 1.256, 7.994], [7.549, 3.781, 8.014], [2.51, 3.781, 8.011], [5.028, 3.78, 8.012], [6.291, 1.275, 8.888], [1.256, 6.287, 8.891], [3.771, 6.291, 8.892], [6.288, 6.29, 8.892], [3.772, 1.272, 8.89], [1.254, 1.268, 8.89], [1.253, 3.782, 8.91], [6.286, 3.785, 8.905], [3.77, 3.784, 8.906], [6.284, 7.559, 9.744], [3.76, 7.558, 9.749], [1.244, 7.555, 9.756], [1.253, 5.051, 9.768], [3.768, 5.054, 9.766], [6.287, 2.516, 9.76], [6.291, 5.052, 9.765], [1.255, 2.509, 9.759], [3.77, 2.515, 9.758], [7.55, 2.476, 10.575], [7.55, 5.084, 10.586], [5.03, 5.088, 10.581], [2.51, 5.085, 10.59], [5.028, 2.479, 10.581], [2.514, 2.474, 10.58], [6.242, 0.009, 10.939], [3.726, 7.557, 10.946], [1.214, 7.552, 10.952], [6.741, 5.671, 13.879], [6.742, 1.901, 13.881], [3.275, 5.688, 13.941], [3.274, 1.879, 13.941], [5.041, 3.786, 14.668], [5.061, 7.563, 14.688], [3.916, 1.901, 16.446], [3.915, 5.674, 16.446], [6.91, 3.794, 16.646], [6.915, 7.571, 16.677], [2.98, 3.788, 17.942], [2.985, 7.565, 17.939], [5.953, 5.674, 18.214], [5.953, 1.907, 18.214], [4.806, 3.793, 19.812], [4.809, 7.57, 19.813], [0.228, 5.67, 20.078], [0.228, 1.895, 20.078], [3.863, 5.69, 21.366], [3.863, 1.909, 21.366], [6.85, 7.558, 21.58], [6.848, 3.782, 21.577]]}, "structure_relaxed_in_r2scan": {"lattice_angstrom": [[7.553, 0.0, 0.0], [0.0, 7.553, 0.0], [0.654, 2.508, 37.176]], "species": ["Pt", "Pt", "Te", "Te", "Te", "Te", "O", "O", "O", "O", "O", "O", "O", "O", "O", "C", "C", "C", "C", "C", "C", "C", "C", "C", "C", "C", "C", "C", "C", "C", "C", "C", "C", "C", "C", "C", "C", "C", "C", "C", "C", "C", "C", "C", "C", "C", "C", "C", "C", "C", "C", "C", "C", "C", "C", "C", "C", "C", "C", "C", "C", "C", "C", "C", "C", "C", "C", "C", "C", "C", "C", "C", "C", "C", "C", "C", "C", "C", "C", "C", "C", "C", "C", "C", "C", "C", "C", "C", "C", "C", "C", "C", "C", "C", "C", "C", "C", "C", "C", "C", "C", "C", "C", "C", "C", "C", "C", "C", "C", "C", "C", "C", "C", "C", "C", "C", "C", "C", "C", "C", "C", "C", "C", "C", "C", "C", "C", "C", "C", "C", "C", "C", "C", "C", "C", "C", "C", "C", "C", "C", "C", "C", "C", "C", "C", "C", "C", "C", "C", "C", "C", "C", "C", "C", "C", "C", "C", "C", "C", "C", "C", "C", "C", "C", "C", "C", "C", "C", "C", "C", "C", "C", "C", "C", "C", "C", "C", "C", "C", "C", "C", "C", "C", "C", "C", "C", "C", "C", "C", "C", "C", "C", "C", "C", "C", "C", "C", "C", "C", "C", "C", "C", "C", "C", "C", "C", "C", "C", "C", "C", "C", "C", "C", "O", "O", "O", "O", "O", "O", "O", "O", "O", "Te", "Te", "Te", "Te", "Pt", "Pt", "Pt", "Pt", "Te", "Te", "Te", "Te", "Pt", "Pt", "Pt", "Pt", "Te", "Te", "Te", "Te", "Pt", "Pt"], "cartesian_positions_angstrom": [[5.115, 3.17, -14.005], [5.115, 6.946, -14.005], [6.9, 1.281, -13.294], [6.897, 5.058, -13.282], [3.443, 1.281, -13.146], [3.438, 5.057, -13.156], [7.556, 6.301, -9.688], [2.516, 3.782, -9.687], [2.515, 1.261, -9.682], [2.52, 6.301, -9.688], [0.001, 1.267, -9.681], [0.002, 3.784, -9.69], [5.037, 3.783, -9.69], [5.038, 6.302, -9.689], [5.037, 1.262, -9.684], [3.779, 3.78, -8.881], [6.296, 6.298, -8.88], [6.294, 3.778, -8.881], [1.261, 6.299, -8.879], [3.781, 6.301, -8.879], [1.259, 3.778, -8.878], [3.778, 1.261, -8.876], [1.258, 1.261, -8.874], [6.294, 1.26, -8.874], [1.256, 2.52, -8.007], [1.259, 7.556, -8.008], [6.293, 2.521, -8.008], [3.779, 5.039, -8.01], [3.776, 2.522, -8.008], [6.296, 0.001, -8.008], [6.295, 5.037, -8.011], [3.777, 7.557, -8.007], [1.258, 5.039, -8.009], [7.554, 7.555, -7.115], [2.519, 5.037, -7.118], [5.036, 7.554, -7.115], [2.516, 2.519, -7.116], [2.517, 7.556, -7.116], [5.035, 2.52, -7.114], [-0.002, 2.518, -7.116], [5.038, 5.036, -7.116], [7.552, 5.036, -7.115], [7.552, 1.26, -6.228], [2.517, 1.26, -6.227], [2.519, 3.779, -6.228], [5.036, 1.26, -6.229], [5.038, 6.295, -6.229], [2.518, 6.296, -6.23], [0.0, 6.296, -6.227], [5.037, 3.779, -6.228], [7.553, 3.777, -6.228], [1.257, 1.258, -5.34], [6.295, 6.294, -5.34], [6.294, 1.258, -5.342], [1.259, 3.776, -5.341], [3.778, 6.293, -5.343], [1.26, 6.294, -5.34], [3.779, 3.776, -5.341], [3.778, 1.26, -5.341], [6.295, 3.777, -5.341], [6.295, 7.553, -4.452], [6.294, 2.517, -4.455], [3.777, 5.036, -4.452], [3.777, 2.518, -4.451], [1.258, -0.001, -4.449], [1.258, 2.518, -4.45], [1.259, 5.035, -4.45], [6.294, 5.035, -4.454], [3.777, 7.552, -4.452], [0.0, 0.0, -3.561], [0.0, 2.518, -3.561], [0.0, 5.036, -3.561], [2.518, 0.0, -3.561], [2.518, 2.518, -3.561], [2.518, 5.036, -3.561], [5.036, 0.0, -3.561], [5.036, 2.518, -3.561], [5.036, 5.036, -3.561], [0.0, 1.259, -2.67], [0.0, 3.777, -2.67], [0.0, 6.294, -2.67], [2.518, 1.259, -2.67], [2.518, 3.777, -2.67], [2.518, 6.294, -2.67], [5.036, 1.259, -2.67], [5.036, 3.777, -2.67], [5.036, 6.294, -2.67], [1.259, 6.294, -1.78], [1.259, 1.259, -1.78], [1.259, 3.777, -1.78], [3.777, 6.294, -1.78], [3.777, 1.259, -1.78], [3.777, 3.777, -1.78], [6.294, 6.294, -1.78], [6.294, 1.259, -1.78], [6.294, 3.777, -1.78], [1.259, 7.553, -0.89], [1.259, 2.518, -0.89], [1.259, 5.036, -0.89], [3.777, 7.553, -0.89], [3.777, 2.518, -0.89], [3.777, 5.036, -0.89], [6.294, 7.553, -0.89], [6.294, 2.518, -0.89], [6.294, 5.036, -0.89], [2.518, 5.036, 0.0], [2.518, 0.0, 0.0], [2.518, 2.518, 0.0], [5.036, 5.036, 0.0], [5.036, 0.0, 0.0], [5.036, 2.518, 0.0], [7.553, 5.036, 0.0], [7.553, 0.0, 0.0], [7.553, 2.518, 0.0], [2.518, 6.294, 0.89], [2.518, 1.259, 0.89], [2.518, 3.777, 0.89], [5.036, 6.294, 0.89], [5.036, 1.259, 0.89], [5.036, 3.777, 0.89], [7.553, 6.294, 0.89], [7.553, 1.259, 0.89], [7.553, 3.777, 0.89], [3.777, 3.777, 1.78], [3.777, 6.294, 1.78], [3.777, 1.259, 1.78], [6.294, 3.777, 1.78], [6.294, 6.294, 1.78], [6.294, 1.259, 1.78], [1.259, 3.777, 1.78], [1.259, 6.294, 1.78], [1.259, 1.259, 1.78], [3.777, 5.036, 2.67], [3.777, 7.553, 2.67], [3.777, 2.518, 2.67], [6.294, 5.036, 2.67], [6.294, 7.553, 2.67], [6.294, 2.518, 2.67], [1.259, 5.036, 2.67], [1.259, 7.553, 2.67], [1.259, 2.518, 2.67], [5.036, 2.518, 3.561], [5.036, 5.036, 3.561], [5.036, 0.0, 3.561], [7.553, 2.518, 3.561], [7.553, 5.036, 3.561], [7.553, 0.0, 3.561], [2.518, 2.518, 3.561], [2.518, 5.036, 3.561], [2.518, 0.0, 3.561], [-0.001, 1.259, 4.452], [5.036, 3.776, 4.45], [5.036, 1.26, 4.453], [2.516, 3.778, 4.452], [7.553, 6.294, 4.45], [0.002, 3.777, 4.452], [2.521, 1.259, 4.452], [5.037, 6.294, 4.454], [2.52, 6.293, 4.452], [3.778, 1.258, 5.348], [1.259, 3.775, 5.342], [6.294, 3.78, 5.342], [6.294, 1.26, 5.346], [3.778, 6.293, 5.342], [6.297, 6.298, 5.341], [3.777, 3.777, 5.341], [1.259, 6.292, 5.341], [1.26, 1.256, 5.343], [1.262, 5.031, 6.23], [6.3, 7.552, 6.233], [3.779, 5.034, 6.229], [6.298, 5.04, 6.23], [3.782, 7.549, 6.232], [1.262, 7.549, 6.233], [6.296, 2.522, 6.233], [1.262, 2.519, 6.23], [3.782, 2.521, 6.232], [7.557, 5.037, 7.117], [5.041, 7.552, 7.121], [2.522, 5.034, 7.118], [2.522, -0.001, 7.118], [7.557, 7.555, 7.122], [5.039, 5.035, 7.119], [5.039, 2.521, 7.124], [7.558, 2.517, 7.12], [2.522, 2.521, 7.119], [2.521, 6.292, 8.006], [5.037, 1.261, 8.009], [7.557, 6.292, 8.008], [5.036, 6.293, 8.01], [2.522, 1.259, 8.004], [7.556, 1.261, 8.009], [7.559, 3.779, 8.01], [2.523, 3.778, 8.019], [5.038, 3.78, 8.019], [6.298, 1.261, 8.905], [1.265, 6.294, 8.905], [3.776, 6.292, 8.904], [6.299, 6.29, 8.904], [3.777, 1.269, 8.903], [1.265, 1.267, 8.901], [1.261, 3.782, 8.911], [6.302, 3.778, 8.91], [3.781, 3.78, 8.92], [6.297, 7.552, 9.784], [3.764, 7.557, 9.778], [1.247, 7.558, 9.781], [1.262, 5.047, 9.773], [3.779, 5.051, 9.773], [6.298, 2.509, 9.772], [6.297, 5.044, 9.772], [1.265, 2.513, 9.768], [3.781, 2.51, 9.775], [7.56, 2.486, 10.582], [7.555, 5.073, 10.588], [5.037, 5.083, 10.583], [2.52, 5.084, 10.586], [5.039, 2.477, 10.583], [2.52, 2.479, 10.585], [6.273, -0.005, 10.983], [3.759, 7.558, 10.979], [1.229, 7.558, 10.981], [6.727, 5.677, 13.976], [6.727, 1.899, 13.976], [3.256, 5.69, 14.036], [3.256, 1.886, 14.036], [5.019, 3.788, 14.742], [5.033, 7.564, 14.761], [3.834, 1.902, 16.535], [3.834, 5.674, 16.535], [6.933, 3.789, 16.601], [6.926, 7.565, 16.639], [2.861, 3.788, 17.972], [2.875, 7.565, 17.972], [5.982, 5.669, 18.2], [5.982, 1.908, 18.2], [4.795, 3.789, 19.721], [4.81, 7.565, 19.721], [0.354, 5.679, 19.966], [0.354, 1.898, 19.966], [3.896, 5.682, 21.29], [3.896, 1.896, 21.29], [6.948, 7.565, 21.402], [6.937, 3.789, 21.392]]}}], "notes_on_the_results": {"notes": ["the search could add or remove atoms at the chemical potentials given, as if from a reservoir, and the interface energy includes what that gained; had the two crystals been their only source, with pure elements left over, the same cells would give −0.72 J/m², or less if those elements reacted in turn"]}, "run_times": ["structure search with the learned potential PET-MAD, 2 runs (234 to 244 atoms): 1,753 to 3,061 s each on 16 vCPUs (AMD EPYC).", "r²SCAN relaxation in our DFT code, 2 runs (234 to 244 atoms): 320 to 336 s each on 16 vCPUs (AMD EPYC).", "r²SCAN single point in our DFT code, 2 runs (234 to 244 atoms): 730 to 796 s each on 16 vCPUs (AMD EPYC)."]}